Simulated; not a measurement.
{"formula": "PuO2", "space_group": "Fm-3m", "property": "dielectric response", "method": {"name": "r²SCAN finite displacements for the vibrations and the Born charges, by forces and Berry phases, and HSE06 perturbation theory for the electronic permittivity, at 0 K, in its magnetic order and averaged over that order's domains", "program": "dft", "known_error": "In our tests of this method on magnetic insulators in which HSE06 gave a value, most of them with a U, the electronic permittivity was typically 5% from the measured one (12 crystals, whose mean errors reached 10%), and the static one typically 7% (15, many measured at room temperature, whose mean errors reached 21%)."}, "notes": ["Perturbation theory here doesn't take r²SCAN with spin, so the electronic permittivity is HSE06's, on the same structure.", "The indices and the reflectance, at normal incidence, hold well below the gap and above the vibrations, and the polarisability is by Clausius and Mossotti's relation.", "The listed frequencies are harmonic, at Γ and transverse, with each degenerate set given once. Stability away from Γ wasn't calculated.", "The remaining notes are on the crystal's structure and ground state.", "A partly filled 5f shell has several states in r²SCAN, and a calculation can end in one that is up to 0.1 eV per atom above the lowest, with another gap and another ranking of the magnetic orders.", "r²SCAN puts the filled 5f levels of plutonium too high and the empty ones too low, so the real gap may be much wider than r²SCAN's, as it was by 1.5 to 2 eV in our tests of three dioxides.", "With spin–orbit coupling a gap in r²SCAN is usually too narrow, so it needn't be nearer the real one than the gap without.", "r²SCAN can choose the wrong magnetic order, or give one to a crystal that really has none."], "caution": "Some of these results are doubtful; see the notes after them.", "structure": {"cell": {"a": 5.403}, "sites": [["Pu", "4a", 0, 0, 0], ["O", "8c", 0.25, 0.25, 0.25]], "relaxed_in": "r²SCAN", "starting_structure": "a measured one from the Crystallography Open Database"}, "values": {"static_permittivity": 17.9, "electronic_permittivity": 5.36, "ionic_permittivity": 12.6, "refractive_index": 2.32, "principal_refractive_indices": [2.315, 2.315, 2.315], "birefringence": 0.0, "reflectance_below_the_gap": 0.157, "electronic_polarisability_Å3_per_formula_unit": 5.58, "static_permittivity_tensor": [[17.9, 0, 0], [0, 17.9, 0], [0, 0, 17.9]], "electronic_permittivity_tensor": [[5.36, 0, 0], [0, 5.36, 0], [0, 0, 5.36]], "born_charges_e": [{"site": "Pu", "mean": 5.26}, {"site": "O", "mean": -2.63}], "infrared_active_frequencies_cm-1": [312], "permittivity_that_each_adds": [12.6], "other_optical_frequencies_cm-1": [461], "highest_polar_longitudinal_frequency_cm-1": 570}, "measured": ["The measured highest Raman-active phonon that isn't an LO mode is 478 cm⁻¹, at 298 K, by Raman spectroscopy, on a polycrystal (Naji et al., arXiv:1603.03256, 2016).", "A measured frequency includes anharmonicity, which a harmonic one leaves out, and a mode that the measurement doesn't see can lie higher.", "Measured: highest zone-centre phonon 478 cm⁻¹ (fluorite, ceramic, 298 K, micro-Raman spectroscopy).", "Measured: refractive index 2.4 (cubic, at 589 nm).", "Measured: refractive index 2.402 (at 589 nm).", "Measured: zone-centre LO phonon 578 cm⁻¹ (1LO Raman band, Raman spectroscopy)."], "ground_state": {"method": "r²SCAN", "program": "dft", "energy_above_hull_meV_per_atom": 0, "magnetic_order": "antiferromagnetic"}, "notes_on_the_results": {"notes": ["The ions' part of the static permittivity comes from the vibration at 312 cm⁻¹, whose kinetic energy is 88% O and 12% Pu.", "The lowest optical vibration's kinetic energy is 88% O and 12% Pu, and the highest one's 100% O.", "Spin–orbit coupling more than halves the gap in r²SCAN, so these values, which leave it out, may be far off.", "Where the gap without exact exchange is narrow or closed, as it is here, HSE06's electronic permittivity can be far off.", "Whether it has a gap depends on its magnetic state, since it is a metal in at least one other that was tried.", "The structure's symmetry forbids piezoelectricity.", "For comparison, the crystal was relaxed again and calculated wholly in PBEsol, with a U of 4 eV on Pu. Its volume there is 1.0% smaller. Its gap on the k-mesh is then 1.93 eV. That gives a mean electronic permittivity of 6.16 and a static one of 17.3, with the lowest vibration at 325 cm⁻¹. That relaxation, and any run in PBEsol with phonons or Berry phases, count in this record's times, but not in its values.", "The remaining notes are on the crystal's structure and ground state.", "The ground state's moments on plutonium are the spins alone, without the orbital moments that spin–orbit coupling brings. The real moments on plutonium, and their order, may be quite different, or they may vanish.", "A distortion to a lower symmetry strains the crystal by up to 0.9% and shifts atoms by up to 0.03 Å, which is averaged out in the structure that is given."]}, "run_times": {"this_property": ["r²SCAN finite-difference Γ-point phonons with their ground state (6 atoms, 256 k-points, spin-polarised): 62 s on 16 vCPUs (AMD EPYC).", "r²SCAN single point with Berry-phase polarisation (6 atoms, 10×10×10 k-mesh, spin-polarised): 42 s on 4 vCPUs (AMD EPYC).", "r²SCAN single point with Berry-phase polarisation, 3 runs (6 atoms, 10×10×10 k-mesh, spin-polarised): 48 to 69 s each on 16 vCPUs (AMD EPYC), summing to 3.1 min.", "HSE06 single point (6 atoms, 108 k-points, spin-polarised): 53 s on 16 vCPUs (AMD EPYC).", "HSE06 DFPT permittivity and Born charges with their ground state (6 atoms, 108 k-points, spin-polarised): 2.1 min on 16 vCPUs (AMD EPYC).", "PBEsol+U single point, 5 runs (6 atoms, spin-polarised): from 4 s (64 k-points, light settings) to 11 s (500 k-points) on 4 vCPUs (AMD EPYC), summing to 31 s.", "PBEsol+U search for the lowest filling of the orbitals, 2 runs (6 atoms, 32 k-points, spin-polarised, light settings): 3 s to 3.0 min each on 4 vCPUs (AMD EPYC).", "PBEsol+U relaxation (6 atoms, 108 k-points, spin-polarised, 5 steps): 16 s on 4 vCPUs (AMD EPYC).", "PBEsol+U single point with band energies, 3 runs (6 atoms, 500 k-points, spin-polarised): from 10 s (bands at 11 k-points) to 13 s (bands at 99 k-points) on 4 vCPUs (AMD EPYC), summing to 35 s.", "PBEsol+U DFPT Γ-point phonons, permittivity and Born charges with their ground state (6 atoms, 196 k-points, 256-point k-mesh for the field's response in a reduced basis, 672-point k-mesh for the sum of the electric susceptibility, spin-polarised): 2.2 min on 16 vCPUs (AMD EPYC).", "Together these used 2.8 vCPU-hours."]}}